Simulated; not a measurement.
{"formula": "Ca2Zn2As3", "space_group": "C2/m", "property": "band gap", "method": {"name": "HSE06, without phonons or spin–orbit coupling, but for the values that name the coupling", "program": "dft"}, "notes": ["HSE06's band edges were sought on its k-mesh, at points where the ground state's bands lie at or near their edges, and where its own levels pointed to a narrower gap. So a place that symmetry doesn't fix is usually taken from those bands, and is only rough.", "Coordinates of k are in the reciprocal axes of the conventional cell."], "values": {"band_gap_eV": 0.81, "gap_type": "indirect", "valence_top_at": "near k = (0.5, 0, 0.13)", "conduction_bottom_at": "near k = (0.2, 0, 0.2)", "least_direct_gap_eV": 0.86, "least_direct_gap_at": "near k = (0.37, 0, 0.13)", "band_gap_with_spin_orbit_eV": 0.81}, "structure": {"cell": {"a": 15.58, "b": 4.171, "c": 11.551, "beta": 125.96}, "sites": [["Ca", "4i", 0.1076, 0, 0.4535], ["Ca", "4i", 0.234, 0, 0.8345], ["Zn", "4i", 0.0888, 0, 0.1552], ["Zn", "4i", 0.4579, 0, 0.1871], ["As", "4i", 0.1176, 0, 0.9643], ["As", "4i", 0.3443, 0, 0.6934], ["As", "4i", 0.4187, 0, 0.3747]], "relaxed_in": "r²SCAN", "starting_structure": "a calculated one, made by putting other elements into a structure from the Materials Project or the Crystallography Open Database and relaxing it with the learned potential PET-OMat"}, "ground_state": {"method": "r²SCAN", "program": "dft", "energy_above_hull_meV_per_atom": 8, "band_gap_eV": 0.49, "magnetic_order": "none"}, "notes_on_the_results": {"notes": ["At their nearest, the two edges' k-points lie 0.13 Å⁻¹ apart.", "Spin–orbit coupling doesn't change the gap in r²SCAN on this structure, and so is taken not to change HSE06's."], "on_the_method": {"known_error": "In our tests on 27 semiconductors to which it gave under 1 eV, HSE06 missed the measured gap by 0.2 eV on average."}}, "run_times": {"this_property": ["HSE06 single point with band energies (14 atoms, 60 k-points, bands at 6 k-points): 56 s on 16 vCPUs (AMD EPYC).", "r²SCAN+SOC single point with band energies (14 atoms, 60 k-points, with a search for the band edges over many further k-points): 47 s on 16 vCPUs (Intel Xeon).", "Together these used 27 vCPU-minutes.", "Of these, the runs added for a study of the band edges with spin–orbit coupling (methods run: r²SCAN+SOC) used 13 vCPU-minutes.", "A calculation may also rest on runs that weren't added for it."]}}